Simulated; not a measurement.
{"formula": "Ac3UO6Cl3", "space_group": "P6_3/m", "property": "relaxed structure and formation energy", "method": {"name": "r²SCAN", "program": "dft", "known_error": "On compounds of Pa to Cm in our tests, with or without rVV10, it missed over 50 measured formation enthalpies by 0.07 to 0.08 eV per atom and 147 volumes by 2.2% on average."}, "notes": ["A learned potential took the relaxation's first steps, and DFT finished it. No distortion of lower symmetry was looked for, except any that an order of spins or orbitals brings, so the crystal may be unstable against one.", "The values with spin–orbit coupling rest on a further run, with no atom moved. All the others leave it out. With Pa to Cm we haven't tested the coupling's effect on the formation energy against measurement, and it can differ much between functionals and between programs.", "The hull is built from a list of measured and predicted phases of these elements, in the same method. Most of those were relaxed by a learned potential and then loosely by DFT, which in a few left the potential's cell as it was.", "In our tests the cohesive energies of Th to Cm missed by up to 1 eV per atom.", "Our list of phases has no other structure of this formula, so none was compared.", "Actinium and uranium have no stable isotopes, so this crystal is radioactive.", "Where empty 5f levels set the gap, that in r²SCAN can be far narrower than a hybrid functional's, and we haven't tested it against measurement.", "With spin–orbit coupling a gap in r²SCAN is usually too narrow, so it needn't be nearer the real one than the gap without."], "caution": "Some of these results are doubtful; see the notes after them.", "values": {"formation_energy_eV_per_atom": -3.508, "energy_above_hull_meV_per_atom": 0, "cohesive_energy_eV_per_atom": 6.35, "band_gap_eV": 1.91, "gap_is_direct": true, "least_direct_gap_eV": 1.91, "density_g_per_cm3": 7.76, "volume_Å3_per_atom": 18.46, "magnetic_order": "none", "formation_energy_with_spin_orbit_eV_per_atom": -3.523, "band_gap_with_spin_orbit_eV": 1.7, "least_direct_gap_with_spin_orbit_eV": 1.7, "dimensions_of_bonding": 3, "is_polar": false, "nearest_neighbours_Å": {"U–O": 2.1, "Ac–O": 2.53, "Ac–Cl": 3.15}, "neighbours": {"Ac": "6 O (2 at 2.53, 2 at 2.63 and 2 at 2.79 Å) and 4 Cl (2 at 3.15 and 2 at 3.19 Å)", "U": "6 O at 2.10 Å [UO₆ trigonal prism]", "O": "1 U at 2.10 Å and 3 Ac (1 at 2.53, 1 at 2.63 and 1 at 2.79 Å)", "Cl": "4 Ac (2 at 3.15 and 2 at 3.19 Å)"}, "shortest_distances_of_other_pairs_Å": {"Ac–U": 3.81}, "lowest_mixture_of_other_formulas": [{"formula": "AcOCl", "space_group": "P4/nmm", "share_of_atoms": 0.692, "formation_energy_eV_per_atom": -3.519, "structure_is_from": "the Materials Project"}, {"formula": "UO3", "space_group": "I4/mmm", "share_of_atoms": 0.308, "formation_energy_eV_per_atom": -3.24, "structure_is_from": "our own calculations"}], "energy_above_that_mixture_meV_per_atom": -75}, "structure": {"cell": {"a": 9.806, "c": 5.765}, "sites": [["Ac", "6h", 0.4038, 0.09, 0.25], ["U", "2c", "1/3", "2/3", 0.25], ["O", "12i", 0.1567, 0.5215, 0.0147], ["Cl", "6h", 0.0559, 0.8058, 0.25]], "relaxed_in": "r²SCAN", "before_relaxation": {"source": "a guess, made by putting other elements into another crystal's structure, and relaxing or resizing it with learned potentials", "space_group": "P6_3/m", "cell": {"a": 9.8, "c": 5.76}, "sites": [["Ac", "6h", 0.4036, 0.0898, 0.25], ["U", "2c", "1/3", "2/3", 0.25], ["O", "12i", 0.1574, 0.5215, 0.0145], ["Cl", "6h", 0.055, 0.8052, 0.25]]}}, "notes_on_the_results": {"notes": ["Through its 6 O and 4 Cl, Ac shares faces with 4 Ac, edges with 4 Ac and 3 U, and corners with 4 Ac. Through its 6 O, U shares edges with 9 Ac.", "The formation energy is relative to fcc Ac, α-U, O₂ molecules and Cl₂ molecules.", "The relaxed crystal is itself among the listed phases, one built by analogy with a form of La₃UO₆Cl₃.", "No moments survive from a start with parallel spins.", "The band gap is direct, at Γ.", "Its band edges weren't searched for again with spin–orbit coupling, so its gap with that may be too wide."]}, "run_times": {"relaxation_and_ground_state": ["The learned potential PET-OMat, first guess at the structure, which DFT may not use (26 atoms): 8 s on 4 vCPUs (AMD EPYC).", "r²SCAN single point, 2 runs (26 atoms): 23 s (16 k-points) and 70 s (36 k-points, spin-polarised) on 4 vCPUs (Intel Xeon).", "r²SCAN single point (26 atoms, 112 k-points): 9 s on 16 vCPUs (AMD EPYC).", "r²SCAN relaxation (26 atoms, 36 k-points, 6 steps): 69 s on 16 vCPUs (Intel Xeon).", "r²SCAN single point with band energies (26 atoms, 36 k-points, bands at 52 k-points): 31 s on 16 vCPUs (Intel Xeon).", "r²SCAN single point with band energies (26 atoms, 36 k-points, bands at 3 k-points): 43 s on 4 vCPUs (Intel Xeon).", "r²SCAN+SOC single point with band energies (26 atoms, 16 k-points, bands at 9 k-points): 2.4 min on 16 vCPUs (Intel Xeon).", "Together these used 78 vCPU-minutes."]}}